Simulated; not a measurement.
{"formula": "ZrV2O7", "space_group": "Pa-3", "property": "Raman spectrum", "method": {"name": "harmonic modes at Γ, from force constants, Born charges and Raman tensors by perturbation theory in r²SCAN, with Placzek's formula for a powder's areas at 532 nm and 300 K, off resonance", "program": "The DFT code, with our own scripts for the modes, their symmetries and their areas", "known_error": "In our tests on 40 insulators, half of 110 measured Raman lines were met within 1.4%, and nine in ten within 7%; the line of largest area was the one that is measured strongest in 8 of 10 crystals (whose spectra we took from memory), and no efficiency was set against a measured one."}, "notes": ["Strongest means of largest area. Widths aren't calculated, and a narrow line may stand taller.", "Only a few kinds of bond are examined in naming a mode's motion, so it may also stretch others.", "The remaining notes are on the crystal's structure and ground state.", "In our tests on thirteen oxides of pentavalent V, the gap in r²SCAN was from 13% narrower than the measured one to 30% wider, and more often wider."], "caution": "Some of these results are doubtful; see the notes after them.", "structure": {"cell": {"a": 8.914}, "sites": [["Zr", "4a", 0, 0, 0], ["V", "8c", 0.3858, 0.3858, 0.3858], ["O", "4b", 0.5, 0.5, 0.5], ["O", "24d", 0.0636, 0.7051, 0.4082]], "relaxed_in": "r²SCAN", "starting_structure": "a calculated one from the Materials Project"}, "values": {"lines_allowed_by_symmetry": 20, "strongest_line_cm-1": 795, "strongest_line_percent_of_area": 52, "strongest_line_efficiency_1e-9_per_cm_per_sr": 930, "total_efficiency_1e-9_per_cm_per_sr": 1800, "lines": [{"frequency_cm-1": 105, "symmetry": "Tg", "area_percent_of_strongest": 3, "kinetic_energy_and_motion": "O 100%; turns V₂O₇ groups"}, {"frequency_cm-1": 167, "symmetry": "Tg", "area_percent_of_strongest": "<1", "kinetic_energy_and_motion": "O 95%; turns V₂O₇ groups"}, {"frequency_cm-1": 188, "symmetry": "Ag", "area_percent_of_strongest": 3, "kinetic_energy_and_motion": "O 93%"}, {"frequency_cm-1": 199, "symmetry": "Eg", "area_percent_of_strongest": 8, "kinetic_energy_and_motion": "O 71%, V 29%; turns V₂O₇ groups"}, {"frequency_cm-1": 208, "symmetry": "Tg", "area_percent_of_strongest": "<1", "kinetic_energy_and_motion": "O 79%, V 21%; bends V₂O₇ groups"}, {"frequency_cm-1": 229, "symmetry": "Ag", "area_percent_of_strongest": "<1", "kinetic_energy_and_motion": "O 95%"}, {"frequency_cm-1": 236, "symmetry": "Tg", "area_percent_of_strongest": "<1", "kinetic_energy_and_motion": "O 80%, V 20%; turns V₂O₇ groups"}, {"frequency_cm-1": 255, "symmetry": "Eg", "area_percent_of_strongest": 2, "kinetic_energy_and_motion": "O 93%; bends V₂O₇ groups"}, {"frequency_cm-1": 262, "symmetry": "Tg", "area_percent_of_strongest": 3, "kinetic_energy_and_motion": "O 77%, V 23%; bends V₂O₇ groups"}, {"frequency_cm-1": 269, "symmetry": "Tg", "area_percent_of_strongest": 2, "kinetic_energy_and_motion": "O 73%, V 27%; bends V₂O₇ groups"}, {"frequency_cm-1": 358, "symmetry": "Eg", "area_percent_of_strongest": 9, "kinetic_energy_and_motion": "O 68%, V 32%; bends V₂O₇ groups"}, {"frequency_cm-1": 377, "symmetry": "Tg", "area_percent_of_strongest": 15, "kinetic_energy_and_motion": "O 78%, V 22%; bends V₂O₇ groups"}, {"frequency_cm-1": 395, "symmetry": "Tg", "area_percent_of_strongest": "<1", "kinetic_energy_and_motion": "O 57%, V 43%; bends V₂O₇ groups"}, {"frequency_cm-1": 501, "symmetry": "Ag", "area_percent_of_strongest": "<1", "kinetic_energy_and_motion": "V 81%, O 19%; stretches V–O symmetrically"}, {"frequency_cm-1": 507, "symmetry": "Tg", "area_percent_of_strongest": 1, "kinetic_energy_and_motion": "V 77%, O 23%; stretches V–O symmetrically"}, {"frequency_cm-1": 795, "symmetry": "Eg", "area_percent_of_strongest": 100, "kinetic_energy_and_motion": "O 67%, V 33%; stretches V–O antisymmetrically"}, {"frequency_cm-1": 808, "symmetry": "Tg", "area_percent_of_strongest": 10, "kinetic_energy_and_motion": "O 68%, V 32%; stretches V–O antisymmetrically"}, {"frequency_cm-1": 980, "symmetry": "Tg", "area_percent_of_strongest": 2, "kinetic_energy_and_motion": "O 91%; stretches V–O symmetrically"}, {"frequency_cm-1": 1019, "symmetry": "Ag", "area_percent_of_strongest": 34, "kinetic_energy_and_motion": "O 93%; stretches V–O symmetrically"}, {"frequency_cm-1": 1046, "symmetry": "Tg", "area_percent_of_strongest": "<1", "kinetic_energy_and_motion": "O 80%, V 20%; stretches V–O antisymmetrically"}], "optical_modes_by_where_symmetry_allows_them": {"Raman": "4Ag + 4Eg + 12Tg", "infrared": "17Tu", "neither Raman nor infrared": "6Au + 6Eu"}, "mean_electronic_permittivity": 3.86}, "ground_state": {"method": "r²SCAN", "program": "dft", "energy_above_hull_meV_per_atom": 0, "magnetic_order": "none"}, "notes_on_the_results": {"notes": ["With a least direct gap of only 3.01 eV in r²SCAN, the Raman strengths are rough, and in our test a gap of 1.2 eV gave ZnO the wrong strongest line. They grow fast as a gap narrows, so any error in the gap shows in them, and a laser of 2.33 eV that is near the real gap, or above it, gives other strengths, by resonance.", "In its harmonic spectrum, by frozen waves, a mode at Γ or on the zone's boundary is too soft, beside the calculation's noise, to be sure of its frequency or that it's real."]}, "run_times": {"this_property": ["r²SCAN DFPT Γ-point phonons, permittivity and Born charges with their ground state (40 atoms, 3×3×3 k-mesh, further k-points of its own for the field's response): 2.1 min on 16 vCPUs (AMD EPYC).", "r²SCAN DFPT Raman tensors and χ⁽²⁾ with their ground state (40 atoms, 2×2×2 k-mesh, 3×3×3 k-mesh for the density and further k-points of its own for the field's response): 3.3 min on 16 vCPUs (AMD EPYC).", "Together these used 86 vCPU-minutes."]}}